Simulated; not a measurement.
{"material": "Sc₃RuC₄ on ZnO(000-1)", "family": "contacts to zinc oxide and gallium oxide", "design": {"semiconductor": "ZnO", "face": "(000-1)", "contact": "Sc3RuC4"}, "name": "Sc₃RuC₄ on ZnO(000-1)", "semiconductor": "ZnO", "semiconductor_face": "(000-1)", "contact": "Sc3RuC4", "contact_structure": "relaxed from COD 4302610", "contact_space_group": "Immm", "spin": "none, so any magnetic order is left out", "terminating_element": null, "segregated_element": null, "method": "Periodic cells of alternating semiconductor and contact, each with two interfaces and its own orientation of the contact, which takes the strain. The learned potential PET-MAD chose each cell's endings and arrangement. Our DFT code then relaxed all but the semiconductor's middle in r²SCAN (PAW, 480 eV). A barrier joins r²SCAN's Fermi level to the bulk's HSE06 band edges through the electrostatic potential in that middle, with spin–orbit coupling in the valence edge. It is the named face's, and the interface energy is the mean of that face's and the opposite one's. The interface energy is against the bulk semiconductor and the strained contact, whose strain energy is the learned potential's, at the chemical potentials given, which are in the middle of any range that is left free, and against the pure element for any added atoms. That with no reservoir has each cell at the potentials that favour it least, of those that the two crystals allow. A relaxation has settled once its forces are under 0.12 eV/Å and the next step promises under 0.03 eV, or once they are under 0.35 eV/Å and two steps have gained under 0.03 eV.", "check_against_measurements": {"summary": "This method failed its comparison with measurements on such contacts. Against published electron barriers of 28 contacts on ZnO and β-Ga₂O₃, it was 0.57 eV off (root mean square), and 0.28 eV too low on average. The difference between two contacts was 0.75 eV off, which is worse than the 0.25 eV of predicting none, as it makes barriers vary with the metal far more than measured ones do. Compounds and interface energies are unchecked. That comparison came before the search was made to favour stoichiometric faces, and a rerun of most of its cases was still worse than predicting none. The calculated gaps of ZnO and β-Ga₂O₃ are only 2.50 and 4.19 eV, against a measured 3.35 (as quoted in Allen's thesis, University of Canterbury, 2008) and 4.88 (as quoted by Mock et al., Physical Review B 96, 245205, 2017), so hole barriers are probably too low. So these values are this method's, and aren't known to be a real contact's.", "properties": {}}, "notes": ["on this polar face the barrier is rough, as the potential's slope in the semiconductor's middle is followed in a straight line to the face", "every interface is clean and at 0 K; the search lets the outer 3 to 4 Å of each crystal mix, which for a reactive metal can take up most or all of the contact, as that may be only 11 Å thick", "the search is short and can miss the lowest arrangement, and the barriers have no image lowering or band bending", "the k-mesh is shifted to leave out the zone's centre, so states at a band's very edge aren't sampled; a negative barrier means that the Fermi level lies in the band, and its size is rough", "VASP supplied the band edges' small steps from the k-mesh to the true extrema, and the spin–orbit shift", "in choosing the cells, any more or less O than a stoichiometric face has was priced at whichever end of the semiconductor's range of chemical potentials favours it least", "the search could add or remove outer atoms, so the element that meets the contact needn't be the one that usually ends this face"], "caution": "Some of these results are doubtful; see the notes after them.", "electron_barrier_eV": -0.37, "hole_barrier_eV": 2.87, "hse06_band_gap_eV": 2.5, "interface_energy_J_per_m2": -4.64, "interface_energy_with_no_reservoir_J_per_m2": -1.37, "values_are": "means over the cells", "cells_without_a_result": 0, "barrier_standard_error_eV": 0.27, "barrier_standard_error_is": "from the 0.27 eV by which such a contact's cells usually scatter", "chemical_potentials_against_the_elements_eV": {"Zn": -1.64, "O": -1.64, "Sc": -0.59, "Ru": -1.76, "C": -0.44}, "cells": [{"contact_face": "(001)", "contact_strains_percent": [4.3, -6.4], "area_angstrom2": 72.7, "formula": "C40O75Ru10Sc40Zn64", "electron_barrier_eV": -0.37, "hole_barrier_eV": 2.87, "interface_energy_J_per_m2": -4.64, "rough_electron_barrier_at_the_opposite_face_eV": 0.19, "depth_of_the_deepest_atom_whose_bonding_differs_from_the_bulks_angstrom": 5.5, "k_mesh": [6, 2, 1], "largest_force_eV_per_angstrom": 0.145, "relaxation_settled": true, "thickest_mixed_layer_angstrom": 1.5, "contact_atoms": 90, "contact_atoms_over_3.6_angstrom_from_the_semiconductors": 50, "structure_from_the_learned_potential": {"lattice_angstrom": [[4.858, 2.805, 0.0], [-6.478, 11.219, 0.0], [-0.602, -1.321, 38.938]], "species": ["C", "C", "C", "C", "C", "C", "C", "C", "C", "C", "Sc", "Sc", "Sc", "Sc", "Sc", "O", "O", "O", "O", "O", "Sc", "O", "O", "O", "Sc", "O", "Sc", "Sc", "Sc", "O", "Zn", "Zn", "O", "O", "O", "O", "O", "O", "O", "Zn", "Zn", "Zn", "Zn", "Zn", "Zn", "Zn", "Zn", "Zn", "Zn", "Zn", "Zn", "Zn", "Zn", "O", "O", "O", "O", "O", "O", "O", "O", "Zn", "Zn", "Zn", "Zn", "Zn", "Zn", "Zn", "Zn", "O", "O", "O", "O", "O", "O", "O", "O", "Zn", "Zn", "Zn", "Zn", "Zn", "Zn", "Zn", "Zn", "O", "O", "O", "O", "O", "O", "O", "O", "Zn", "Zn", "Zn", "Zn", "Zn", "Zn", "Zn", "Zn", "O", "O", "O", "O", "O", "O", "O", "O", "Zn", "Zn", "Zn", "Zn", "Zn", "Zn", "Zn", "Zn", "O", "O", "O", "O", "O", "O", "O", "O", "Zn", "Zn", "Zn", "Zn", "Zn", "Zn", "Zn", "Zn", "O", "O", "O", "O", "O", "O", "O", "O", "Zn", "Zn", "Zn", "Zn", "Zn", "Zn", "Zn", "Zn", "O", "O", "Sc", "Sc", "Sc", "Sc", "Sc", "O", "O", "O", "O", "O", "O", "O", "O", "Sc", "Sc", "Sc", "Sc", "Sc", "C", "C", "C", "C", "C", "C", "C", "C", "C", "C", "Ru", "Ru", "Ru", "Ru", "Ru", "Sc", "Sc", "Sc", "Sc", "Sc", "C", "C", "C", "C", "C", "C", "C", "C", "C", "C", "Sc", "Sc", "Sc", "Sc", "Sc", "Sc", "Sc", "Sc", "Sc", "Sc", "C", "C", "C", "C", "C", "C", "C", "C", "C", "C", "Ru", "Ru", "Ru", "Ru", "Ru", "Sc", "Sc", "Sc", "Sc", "Sc"], "cartesian_positions_angstrom": [[2.444, 6.28, -14.116], [-0.701, 7.375, -14.036], [0.472, 10.114, -13.961], [-1.264, 6.203, -14.012], [0.842, 2.434, -13.93], [0.39, 1.216, -14.008], [2.142, 5.045, -13.854], [-2.824, 11.196, -13.666], [-2.35, 12.495, -13.657], [-4.007, 8.523, -13.589], [-5.087, 10.672, -12.768], [-1.755, 9.025, -12.732], [0.022, 4.622, -12.67], [2.71, 3.065, -12.608], [1.721, 8.212, -12.536], [0.735, 6.425, -11.813], [-2.279, 7.196, -11.481], [2.04, 1.173, -11.504], [-1.632, 4.485, -11.571], [0.012, 8.975, -11.36], [-2.611, 11.674, -11.224], [1.237, 3.765, -11.261], [3.867, 4.13, -11.352], [-0.701, 12.344, -11.132], [0.792, 10.906, -11.02], [-2.738, 9.704, -11.039], [2.377, 5.589, -10.752], [-0.505, 7.188, -10.454], [0.522, 1.987, -10.308], [0.996, 6.047, -9.258], [-0.904, 12.672, -8.997], [-2.569, 9.629, -8.866], [-4.249, 8.452, -8.916], [-2.561, 11.615, -9.135], [3.95, 5.874, -9.228], [0.512, 0.558, -8.704], [-1.092, 8.251, -8.592], [1.927, 3.063, -7.785], [-2.933, 5.71, -7.516], [3.61, 4.232, -7.845], [0.365, 4.359, -8.155], [0.418, 9.455, -8.194], [-4.101, 12.223, -7.869], [2.33, 6.555, -7.852], [-1.086, 6.474, -7.552], [-0.006, 11.273, -5.33], [-3.325, 11.258, -5.848], [1.666, 8.336, -5.509], [-1.625, 8.429, -5.293], [3.254, 5.6, -5.734], [0.096, 5.511, -5.687], [-0.016, 0.017, -5.247], [1.604, 2.823, -5.69], [-1.657, 12.133, -4.961], [1.587, 0.983, -4.895], [0.032, 9.371, -5.008], [-3.237, 9.408, -4.961], [1.632, 6.503, -4.901], [-1.598, 6.552, -4.929], [3.199, 3.728, -4.927], [0.008, 3.705, -4.924], [-1.619, 12.154, -2.929], [1.619, 0.935, -2.929], [0.0, 9.35, -2.929], [-3.239, 9.35, -2.929], [1.619, 6.545, -2.929], [-1.619, 6.545, -2.929], [3.239, 3.74, -2.929], [0.0, 3.74, -2.929], [0.0, 11.219, -2.296], [-3.239, 11.219, -2.296], [1.619, 8.415, -2.296], [-1.619, 8.415, -2.296], [3.239, 5.61, -2.296], [0.0, 5.61, -2.296], [0.0, 0.0, -2.296], [1.619, 2.805, -2.296], [0.0, 11.219, -0.316], [-3.239, 11.219, -0.316], [1.619, 8.415, -0.316], [-1.619, 8.415, -0.316], [3.239, 5.61, -0.316], [0.0, 5.61, -0.316], [0.0, 0.0, -0.316], [1.619, 2.805, -0.316], [-1.619, 12.154, 0.316], [1.619, 0.935, 0.316], [0.0, 9.35, 0.316], [-3.239, 9.35, 0.316], [1.619, 6.545, 0.316], [-1.619, 6.545, 0.316], [3.239, 3.74, 0.316], [0.0, 3.74, 0.316], [-1.619, 12.154, 2.296], [1.619, 0.935, 2.296], [0.0, 9.35, 2.296], [-3.239, 9.35, 2.296], [1.619, 6.545, 2.296], [-1.619, 6.545, 2.296], [3.239, 3.74, 2.296], [0.0, 3.74, 2.296], [0.0, 11.219, 2.929], [-3.239, 11.219, 2.929], [1.619, 8.415, 2.929], [-1.619, 8.415, 2.929], [3.239, 5.61, 2.929], [0.0, 5.61, 2.929], [0.0, 0.0, 2.929], [1.619, 2.805, 2.929], [0.022, 11.249, 4.889], [-3.238, 11.222, 4.89], [1.638, 8.401, 4.881], [-1.625, 8.416, 4.889], [3.243, 5.558, 4.914], [-0.008, 5.578, 4.895], [-0.042, 0.019, 4.91], [1.628, 2.82, 4.907], [-1.615, 12.162, 5.519], [1.609, 0.936, 5.525], [0.012, 9.361, 5.456], [-3.223, 9.37, 5.556], [1.62, 6.527, 5.499], [-1.611, 6.546, 5.517], [3.218, 3.719, 5.682], [-0.009, 3.713, 5.576], [0.048, 9.373, 7.386], [1.597, 6.549, 7.437], [-4.877, 12.127, 7.458], [-1.583, 12.133, 7.463], [-1.607, 6.572, 7.473], [-0.037, 3.685, 7.537], [-3.174, 9.396, 7.529], [3.166, 3.671, 7.711], [-3.22, 5.634, 8.073], [-0.007, 5.595, 8.107], [-1.545, 8.444, 8.087], [-4.784, 8.418, 8.093], [-1.6, 13.977, 8.224], [-3.218, 11.267, 8.181], [3.164, 5.608, 8.215], [1.49, 2.713, 8.356], [-1.998, 3.452, 10.061], [-1.157, 8.573, 10.03], [1.463, 8.385, 10.053], [0.024, 5.605, 10.063], [-3.246, 11.886, 10.073], [0.097, 10.897, 10.052], [0.916, 1.775, 10.087], [-5.796, 10.454, 10.11], [-2.802, 7.618, 10.705], [-0.849, 2.11, 11.045], [3.291, 3.174, 12.07], [-1.273, 11.496, 12.489], [0.815, 6.902, 12.541], [-2.666, 8.189, 12.61], [-0.481, 3.382, 12.68], [1.497, 2.961, 12.928], [-2.643, 10.169, 13.065], [-1.819, 13.302, 13.083], [-2.223, 4.541, 13.21], [0.348, 10.534, 13.191], [-0.859, 7.633, 13.401], [0.365, 5.224, 13.462], [3.603, 4.467, 13.599], [1.784, 4.239, 14.632], [-1.35, 5.66, 14.659], [-0.128, 9.312, 14.79], [0.024, 0.404, 14.799], [-3.245, 10.495, 15.011], [-0.452, 3.558, 15.686], [-1.071, 11.285, 15.779], [-2.72, 7.38, 15.783], [0.98, 7.524, 15.758], [-4.272, 12.416, 15.749], [-5.409, 9.732, 15.782], [2.787, 2.417, 15.79], [-2.185, 8.613, 15.848], [0.686, 6.278, 16.014], [-0.952, 2.398, 16.052], [-3.419, 6.133, 17.319], [0.242, 4.903, 17.302], [-5.001, 11.137, 17.328], [-1.448, 9.909, 17.353], [3.347, 3.823, 17.283], [-0.883, 7.358, 17.431], [2.553, 6.506, 17.402], [-2.438, 12.406, 17.396], [-4.023, 8.643, 17.404], [0.953, 2.421, 17.4], [1.08, 7.564, 18.932], [-0.444, 3.63, 18.936], [-5.393, 9.789, 18.978], [-2.099, 8.647, 18.996], [2.796, 2.485, 18.936], [-2.737, 7.385, 18.983], [0.601, 6.235, 18.937], [-4.272, 12.404, 18.961], [-1.058, 11.283, 18.981], [-1.036, 2.34, 18.948], [0.024, 9.429, 19.767], [-1.585, 5.51, 19.699], [0.044, 0.45, 19.725], [-3.225, 10.52, 19.729], [1.695, 4.372, 19.704], [0.838, 6.902, 21.17], [-0.764, 2.975, 21.179], [-0.791, 11.943, 21.242], [-2.389, 8.03, 21.254], [2.5, 1.83, 21.187], [-0.236, 8.77, 22.018], [-1.901, 4.855, 21.919], [-1.857, 13.818, 21.965], [-3.49, 9.871, 22.006], [1.432, 3.695, 21.912], [-1.269, 6.151, 21.944], [1.924, 5.033, 21.911], [-2.907, 11.168, 22.009], [0.251, 10.101, 22.025], [0.371, 1.074, 21.948], [-0.555, 7.431, 23.668], [2.256, 6.371, 23.571], [-2.411, 12.496, 23.666], [-4.131, 8.629, 23.691], [1.016, 2.364, 23.536], [-3.15, 6.19, 23.448], [-0.033, 4.79, 23.391], [-4.763, 11.098, 23.549], [-1.669, 9.94, 23.636], [3.34, 3.89, 23.434]]}, "structure_relaxed_in_r2scan": {"lattice_angstrom": [[4.858, 2.805, 0.0], [-6.478, 11.219, 0.0], [-0.77, -1.309, 38.976]], "species": ["C", "C", "C", "C", "C", "C", "C", "C", "C", "C", "Sc", "Sc", "Sc", "Sc", "Sc", "O", "O", "O", "O", "O", "Sc", "O", "O", "O", "Sc", "O", "Sc", "Sc", "Sc", "O", "Zn", "Zn", "O", "O", "O", "O", "O", "O", "O", "Zn", "Zn", "Zn", "Zn", "Zn", "Zn", "Zn", "Zn", "Zn", "Zn", "Zn", "Zn", "Zn", "Zn", "O", "O", "O", "O", "O", "O", "O", "O", "Zn", "Zn", "Zn", "Zn", "Zn", "Zn", "Zn", "Zn", "O", "O", "O", "O", "O", "O", "O", "O", "Zn", "Zn", "Zn", "Zn", "Zn", "Zn", "Zn", "Zn", "O", "O", "O", "O", "O", "O", "O", "O", "Zn", "Zn", "Zn", "Zn", "Zn", "Zn", "Zn", "Zn", "O", "O", "O", "O", "O", "O", "O", "O", "Zn", "Zn", "Zn", "Zn", "Zn", "Zn", "Zn", "Zn", "O", "O", "O", "O", "O", "O", "O", "O", "Zn", "Zn", "Zn", "Zn", "Zn", "Zn", "Zn", "Zn", "O", "O", "O", "O", "O", "O", "O", "O", "Zn", "Zn", "Zn", "Zn", "Zn", "Zn", "Zn", "Zn", "O", "O", "Sc", "Sc", "Sc", "Sc", "Sc", "O", "O", "O", "O", "O", "O", "O", "O", "Sc", "Sc", "Sc", "Sc", "Sc", "C", "C", "C", "C", "C", "C", "C", "C", "C", "C", "Ru", "Ru", "Ru", "Ru", "Ru", "Sc", "Sc", "Sc", "Sc", "Sc", "C", "C", "C", "C", "C", "C", "C", "C", "C", "C", "Sc", "Sc", "Sc", "Sc", "Sc", "Sc", "Sc", "Sc", "Sc", "Sc", "C", "C", "C", "C", "C", "C", "C", "C", "C", "C", "Ru", "Ru", "Ru", "Ru", "Ru", "Sc", "Sc", "Sc", "Sc", "Sc"], "cartesian_positions_angstrom": [[2.614, 6.396, -14.124], [-0.591, 7.537, -14.074], [0.611, 10.287, -14.023], [-1.084, 6.337, -14.063], [1.001, 2.556, -13.967], [0.539, 1.346, -14.032], [2.263, 5.172, -13.877], [-2.706, 11.332, -13.677], [-2.248, 12.649, -13.675], [-3.829, 8.671, -13.664], [-4.943, 10.812, -12.753], [-1.63, 9.185, -12.727], [0.169, 4.756, -12.651], [2.865, 3.154, -12.598], [1.851, 8.348, -12.533], [0.884, 6.556, -11.824], [-2.124, 7.319, -11.512], [2.152, 1.292, -11.512], [-1.501, 4.622, -11.594], [0.159, 9.111, -11.444], [-2.473, 11.813, -11.228], [1.37, 3.871, -11.287], [4.004, 4.264, -11.37], [-0.543, 12.419, -11.192], [0.964, 11.028, -10.926], [-2.548, 9.833, -11.04], [2.507, 5.707, -10.761], [-0.372, 7.359, -10.444], [0.66, 2.09, -10.279], [1.09, 6.099, -9.286], [-0.765, 12.73, -8.932], [-2.382, 9.755, -8.856], [-4.076, 8.643, -8.976], [-2.472, 11.748, -9.136], [4.035, 5.976, -9.241], [0.577, 0.636, -8.723], [-1.004, 8.277, -8.653], [1.982, 3.166, -7.867], [-2.931, 5.778, -7.534], [3.677, 4.314, -7.914], [0.413, 4.489, -8.159], [0.289, 9.778, -7.745], [-4.028, 12.295, -7.842], [2.341, 6.647, -7.83], [-1.132, 6.582, -7.583], [-0.076, 11.14, -5.744], [-3.322, 11.25, -5.762], [1.65, 8.384, -5.524], [-1.671, 8.498, -5.247], [3.282, 5.608, -5.721], [0.082, 5.556, -5.69], [0.011, -0.047, -5.234], [1.647, 2.829, -5.729], [-1.631, 12.091, -4.919], [1.559, 1.012, -4.878], [0.033, 9.275, -4.837], [-3.331, 9.385, -4.947], [1.653, 6.516, -4.897], [-1.583, 6.58, -4.929], [3.235, 3.73, -4.923], [0.044, 3.728, -4.931], [-1.619, 12.154, -2.929], [1.619, 0.935, -2.929], [0.0, 9.35, -2.929], [-3.239, 9.35, -2.929], [1.619, 6.545, -2.929], [-1.619, 6.545, -2.929], [3.239, 3.74, -2.929], [0.0, 3.74, -2.929], [0.0, 11.219, -2.296], [-3.239, 11.219, -2.296], [1.619, 8.415, -2.296], [-1.619, 8.415, -2.296], [3.239, 5.61, -2.296], [0.0, 5.61, -2.296], [0.0, 0.0, -2.296], [1.619, 2.805, -2.296], [0.0, 11.219, -0.316], [-3.239, 11.219, -0.316], [1.619, 8.415, -0.316], [-1.619, 8.415, -0.316], [3.239, 5.61, -0.316], [0.0, 5.61, -0.316], [0.0, 0.0, -0.316], [1.619, 2.805, -0.316], [-1.619, 12.154, 0.316], [1.619, 0.935, 0.316], [0.0, 9.35, 0.316], [-3.239, 9.35, 0.316], [1.619, 6.545, 0.316], [-1.619, 6.545, 0.316], [3.239, 3.74, 0.316], [0.0, 3.74, 0.316], [-1.619, 12.154, 2.296], [1.619, 0.935, 2.296], [0.0, 9.35, 2.296], [-3.239, 9.35, 2.296], [1.619, 6.545, 2.296], [-1.619, 6.545, 2.296], [3.239, 3.74, 2.296], [0.0, 3.74, 2.296], [0.0, 11.219, 2.929], [-3.239, 11.219, 2.929], [1.619, 8.415, 2.929], [-1.619, 8.415, 2.929], [3.239, 5.61, 2.929], [0.0, 5.61, 2.929], [0.0, 0.0, 2.929], [1.619, 2.805, 2.929], [0.033, 11.246, 4.893], [-3.237, 11.221, 4.891], [1.64, 8.41, 4.887], [-1.612, 8.426, 4.89], [3.24, 5.56, 4.917], [0.003, 5.58, 4.899], [-0.047, 0.013, 4.921], [1.619, 2.814, 4.908], [-1.61, 12.151, 5.509], [1.609, 0.932, 5.515], [0.018, 9.363, 5.472], [-3.213, 9.368, 5.558], [1.624, 6.535, 5.5], [-1.601, 6.552, 5.501], [3.205, 3.72, 5.665], [-0.012, 3.714, 5.567], [0.054, 9.379, 7.423], [1.614, 6.565, 7.454], [-4.886, 12.107, 7.459], [-1.582, 12.102, 7.466], [-1.587, 6.577, 7.462], [-0.053, 3.691, 7.544], [-3.151, 9.394, 7.543], [3.14, 3.671, 7.71], [-3.198, 5.652, 8.05], [0.008, 5.596, 8.08], [-1.53, 8.438, 8.113], [-4.768, 8.418, 8.088], [-1.632, 13.962, 8.119], [-3.226, 11.262, 8.167], [3.167, 5.599, 8.218], [1.47, 2.701, 8.344], [-2.089, 3.515, 10.074], [-1.013, 8.281, 10.034], [1.542, 8.51, 10.063], [0.056, 5.613, 10.055], [-3.433, 11.945, 10.062], [0.289, 11.238, 10.068], [0.74, 1.748, 10.03], [-6.05, 10.485, 10.089], [-2.783, 7.669, 10.713], [-0.857, 2.29, 11.035], [3.294, 3.339, 12.09], [-1.274, 11.662, 12.515], [0.771, 7.005, 12.515], [-2.649, 8.292, 12.662], [-0.484, 3.55, 12.685], [1.492, 3.132, 12.893], [-2.632, 10.287, 13.003], [-1.896, 13.419, 13.116], [-2.26, 4.63, 13.19], [0.334, 10.672, 13.164], [-0.825, 7.833, 13.411], [0.318, 5.361, 13.504], [3.627, 4.633, 13.602], [1.823, 4.409, 14.635], [-1.457, 5.743, 14.691], [-0.134, 9.477, 14.742], [0.031, 0.533, 14.808], [-3.299, 10.665, 14.909], [-0.487, 3.747, 15.756], [-1.09, 11.431, 15.762], [-2.741, 7.512, 15.704], [1.062, 7.701, 15.761], [-4.278, 12.55, 15.753], [-5.405, 9.883, 15.732], [2.74, 2.593, 15.773], [-2.265, 8.777, 15.83], [0.677, 6.478, 16.004], [-0.96, 2.546, 16.029], [-3.402, 6.264, 17.333], [0.195, 5.083, 17.271], [-4.898, 11.246, 17.348], [-1.624, 10.093, 17.31], [3.335, 3.972, 17.28], [-0.924, 7.525, 17.374], [2.545, 6.636, 17.389], [-2.427, 12.604, 17.353], [-4.096, 8.747, 17.363], [0.944, 2.551, 17.37], [1.088, 7.713, 18.942], [-0.457, 3.796, 18.918], [-5.406, 9.907, 18.976], [-2.158, 8.8, 18.956], [2.768, 2.647, 18.935], [-2.744, 7.509, 18.956], [0.562, 6.405, 18.925], [-4.273, 12.559, 18.955], [-1.126, 11.42, 18.966], [-1.005, 2.478, 18.912], [-0.016, 9.568, 19.737], [-1.589, 5.66, 19.721], [0.038, 0.582, 19.71], [-3.258, 10.661, 19.736], [1.688, 4.539, 19.687], [0.826, 7.054, 21.193], [-0.754, 3.121, 21.162], [-0.837, 12.068, 21.235], [-2.423, 8.173, 21.222], [2.484, 1.994, 21.187], [-0.285, 8.92, 22.002], [-1.89, 4.996, 21.948], [-1.867, 13.966, 21.978], [-3.513, 10.015, 22.016], [1.396, 3.861, 21.906], [-1.303, 6.316, 21.971], [1.934, 5.182, 21.922], [-2.972, 11.324, 22.018], [0.236, 10.235, 21.996], [0.346, 1.229, 21.952], [-0.661, 7.623, 23.666], [2.324, 6.481, 23.595], [-2.486, 12.648, 23.678], [-4.144, 8.77, 23.646], [1.031, 2.5, 23.541], [-3.189, 6.311, 23.453], [-0.017, 4.956, 23.432], [-4.81, 11.21, 23.574], [-1.723, 10.098, 23.653], [3.34, 4.046, 23.471]]}}], "notes_on_the_results": {"notes": ["in cell 1 one or more of the contact's atoms have at least four O neighbours, as in their oxide, which the mixed layer's thickness can miss; the barrier is that of this reacted interface", "in cell 1 the two interfaces together hold much more O than the semiconductor's formula gives, as the search could add and remove atoms; a real contact with less O to draw on could have another barrier", "at electron barriers under 0.37 eV the Fermi level is inside r²SCAN's own conduction band, whose electrons may hold the barrier up", "in its cell the two crystals have mixed, so the interface isn't abrupt: the barrier there is that of the mixed layer found, and not of the contact's own crystal and face, and the interface energy includes the heat of that reaction, as far as this thin cell and short search let it go", "the search could add or remove atoms at the chemical potentials given, as if from a reservoir, and the interface energy includes what that gained; had the two crystals been their only source, with pure elements left over, the same cells would give −1.37 J/m², or less if those elements reacted in turn"]}, "run_times": ["structure search with the learned potential PET-MAD (229 atoms): 1,377 s on 16 vCPUs (AMD EPYC).", "r²SCAN relaxation in our DFT code (229 atoms): 1,712 s on 16 vCPUs (Intel Xeon).", "r²SCAN single point in our DFT code (229 atoms): 1,282 s on 16 vCPUs (AMD EPYC)."]}